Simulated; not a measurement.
{"film": "amorphous MgAl₂O₄", "guest": "Ti", "method": "Plane-wave PAW DFT in our DFT code, at Γ, in fixed periodic cells with one added atom of the guest. Many starts were proposed by a learned potential, and r²SCAN found every structure here, with a cutoff of 330 eV, coarse grids and a held total spin. Energies are single points at those structures, with a free spin and the program's search for lower electronic states, in r²SCAN, r²SCAN+rVV10 and PBEsol at 570 eV, and in HSE06 and DD-PBE0 at 510 eV. (The cutoffs are smooth, and the program's warnings quote their upper ends, 10% higher.) Another method may prefer another site, spin or path than r²SCAN's. DD-PBE0 is PBE0 with 1/ε∞ of exact exchange, here 0.36. A full shell with a wide gap was tested for a magnetic state only in r²SCAN. There is no spin–orbit coupling, and no thermal or zero-point term. A cell's highest filled and lowest empty Kohn–Sham levels are given where they lie at the guest, shifted for its images, which can put them outside the gap.", "cells": "The film is modelled by 6 periodic cells, with no surface, which were chosen from 8 for a low energy and a wide gap. First the learned potential PET-MAD-S 1.6 quenched them from the melt at a median rate of about 60 K/ps, with springs to keep hot anions from pairing. r²SCAN, in an earlier build of our DFT code, then aged each by keeping whichever of over 100 local disturbances lowered it, and r²SCAN+rVV10 relaxed it to zero stress. This record uses 2 of them.", "check_against_measurements": "We found no measured energy of solution or charge level to check these against. Ten ions' bonds in silica, two silicate glasses and As₂Se₃ were a mean of 3.7% from those in X-ray absorption, and mostly too long, which missed our mark of 3%. The measured ions have compensating charges nearby, which these lack, and six are in a glass of another composition.", "known_errors": "Cells scatter by a median 0.14 eV, and in 10 trials another seed's first search moved the stablest energy by a mean of 0.15 eV (each about 6% of a typical one), and at worst by 0.65 eV. In cells four times as large, 9 energies at charge +1 moved by a mean of 0.02 eV (about 1%), 16 at +2 by 0.10 eV (2%), and 10 at higher charges by 0.25 eV (5%), and at worst by 0.53 eV. About a tenth of charged sites have a potential that is centred away from the guest, and can be further off. VASP's r²SCAN, at the same structures, differed from 21 energies of solution by a mean of 0.04 eV (1.5%). A search twice as hard found a site over 0.1 eV lower for 16 of 81 charges, and ended that much higher for 3. Real films have rarer and deeper sites, and other defects, than a few small cells do, and their density may differ.", "film_alone": {"atoms_in_a_cell": {"Al": 30, "Mg": 15, "O": 60}, "density_g_per_cm3": 3.11, "r²SCAN_permittivity_at_Γ_as_a_median_of_three_cells": {"static": 8.49, "optical": 2.79}, "gap_at_Γ_eV": {"r²SCAN": 4.29, "r²SCAN+rVV10": 4.22, "PBEsol": 3.54, "HSE06": 5.33, "DD-PBE0": 7.17}}, "definitions": "An energy of solution is that of moving one atom from its own crystal (hcp Ti, relaxed in each semilocal method on a dense mesh), or from the vacuum, to the lowest site found in a cell. Any electrons go to or from the middle of that method's gap. A real contact sets another Fermi level, and each eV higher adds the charge × 1 eV, so a negative energy needn't mean that the metal dissolves. A charge is the whole cell's, and needn't be the guest's oxidation state. Its images are corrected by Kumagai and Oba's scheme. Charges from 0 to +4 were tried. A learned potential relaxed over 100 starts in a cell, in its voids and its bonds, and at each charge r²SCAN relaxed the lowest few and some others. In cell 1 r²SCAN also started from low sites found there for Ir, Co and Mo. In cell 2 r²SCAN also started from low sites found there for W, Mo and Mn. The guest replaces no atom, so a slow reaction with the film could end lower. A charge has values only if r²SCAN leaves no loose electron, hole or spin in the film in at least half of the cells, though the film's own bonds may take up or give a pair of electrons. A level under 0 or over the gap lies in a band. Two of the film's atoms count as bonded up to 0.33 Å over their covalent radii's sum, unless both are Si, Ge, B or P and they share two or more N, O or C neighbours. A bond is listed as broken or made only if their distance also changes by over 0.5 Å, and a metal's contacts with metals, Si or Ge aren't listed.", "stablest_charge_at_mid-gap": {"r²SCAN": "+3", "r²SCAN+rVV10": "+3", "PBEsol": "+3", "HSE06": "+3", "DD-PBE0": "+3"}, "its_mean_energy_of_solution_eV": {"from_its_crystal": {"r²SCAN": -1.55, "r²SCAN+rVV10": -1.77, "PBEsol": -1.49}, "from_the_free_atom": {"r²SCAN": -6.2, "r²SCAN+rVV10": -6.64, "PBEsol": -7.31, "HSE06": -6.89, "DD-PBE0": -7.37}}, "references'_moments_μB": {"the_free_atom": {"r²SCAN": 4.0, "r²SCAN+rVV10": 4.0, "PBEsol": 4.0, "HSE06": 2.0, "DD-PBE0": 2.0}}, "mean_charge_levels_over_the_valence_edge_eV": {"r²SCAN": {"+4/+3": 1.44, "+3/+1": 3.12, "+1/0": 3.73}, "r²SCAN+rVV10": {"+4/+3": 1.44, "+3/+1": 3.08, "+1/0": 3.74}, "PBEsol": {"+4/+3": 1.51, "+3/+1": 2.64, "+1/0": 3.42}, "HSE06": {"+4/+3": 1.93, "+3/+1": 3.96, "+1/0": 4.6}, "DD-PBE0": {"+4/+3": 2.74, "+3/+2": 5.07, "+2/+1": 5.17, "+1/0": 5.72}}, "methods_agree_on": {"the_stablest_charge": true, "the_sign_from_its_crystal": true, "the_sign_from_the_free_atom": true}, "by_charge": {"0": {"mean_from_its_crystal_eV": {"r²SCAN": 1.97, "r²SCAN+rVV10": 1.81, "PBEsol": 1.92}, "mean_from_the_free_atom_eV": {"r²SCAN": -2.67, "r²SCAN+rVV10": -3.06, "PBEsol": -3.91, "HSE06": -2.36, "DD-PBE0": -2.16}, "r²SCAN_lowest_sites": {"cell 1": {"from_its_crystal_eV": 2.55, "film's_bonds_changed": {"broken": {"Al–O": 2}, "made": {"Al–O": 2, "Mg–O": 2}}, "neighbours_Å": "O 1.86, O 2.10, O 2.15, O 2.17, O 2.50, Al 2.59, Al 2.64", "guest's_Bader_charge_e": 1.34, "cell's_moment_μB": 0.0, "guest's_Hirshfeld_moment_μB": 0.13, "highest_filled_level": {"over_the_film's_valence_edge_eV": 2.9, "share_on_the_guest": 0.49}, "lowest_empty_level": {"over_the_film's_valence_edge_eV": 4.3, "share_on_the_guest": 0.35}, "atoms_within_3.6_Å_of_the_guest_xyz": "O 1.76 -0.10 0.59; O -1.48 1.43 0.41; O -1.48 -0.36 -1.52; O 0.69 1.70 -1.17; O 1.30 -0.88 -1.95; Al 0.67 -2.48 0.34; Al -1.23 -1.32 1.93; Al 0.85 0.73 -2.62; Al -2.41 1.13 -1.18; Mg 2.27 1.80 0.33; Al -0.56 2.99 -0.37; O -2.25 -2.00 0.63; Al 2.83 -0.91 -0.88; Al -1.80 1.41 2.17; Mg 1.84 -0.32 2.57; O -0.38 -2.91 -1.21; O 0.52 3.01 1.07; Al -2.13 -2.17 -1.14; O 2.36 -2.49 -0.07; O -2.46 -0.14 2.57; O -1.64 2.60 -1.85"}, "cell 2": {"from_its_crystal_eV": 1.39, "film's_bonds_changed": {"broken": {"Al–O": 2, "Mg–O": 4}, "made": {"Mg–O": 5}}, "neighbours_Å": "O 1.96, O 2.22, O 2.27, O 2.29, O 2.51", "cell's_moment_μB": 2.0, "guest's_Hirshfeld_moment_μB": 1.6, "highest_filled_level": {"over_the_film's_valence_edge_eV": 3.67, "share_on_the_guest": 0.75}, "atoms_within_3.6_Å_of_the_guest_xyz": "O -0.13 -1.56 -1.17; O -0.24 0.55 2.14; O 0.85 2.02 -0.59; O 2.16 -0.23 0.73; O -2.05 0.06 -1.44; Al -0.48 -2.72 0.27; Al -1.83 1.27 1.76; Mg 1.71 0.91 2.27; Al -0.46 -1.15 2.79; O 0.28 0.59 -3.06; Al -1.35 1.11 -2.63; Al -1.86 -1.72 -1.90; Mg 1.99 -2.14 1.24; Mg 0.79 -1.48 -2.91; O -3.08 0.10 1.38; O 2.72 -0.50 -2.06; O -1.80 2.78 0.97; Mg 1.98 1.45 -2.44; Al 3.43 -0.04 -0.49"}}}, "+1": {"mean_from_its_crystal_eV": {"r²SCAN": 0.39, "r²SCAN+rVV10": 0.18, "PBEsol": 0.27}, "mean_from_the_free_atom_eV": {"r²SCAN": -4.25, "r²SCAN+rVV10": -4.7, "PBEsol": -5.56, "HSE06": -4.3, "DD-PBE0": -4.3}, "r²SCAN_lowest_sites": {"cell 1": {"from_its_crystal_eV": 0.8, "charge_correction_in_that_eV": 0.17, "film's_bonds_changed": {"broken": {"Mg–O": 6}, "made": {"Al–O": 2, "Mg–O": 5}}, "neighbours_Å": "O 1.95, O 1.97, O 2.13, O 2.17, O 2.17, O 2.32, O 2.57", "guest's_Bader_charge_e": 1.99, "cell's_moment_μB": 1.0, "guest's_Hirshfeld_moment_μB": 0.88, "lowest_empty_level": {"over_the_film's_valence_edge_eV": 3.76, "share_on_the_guest": 0.74}, "atoms_within_3.6_Å_of_the_guest_xyz": "O 0.63 -0.21 -1.84; O 0.74 0.16 1.82; O -1.24 -1.32 1.14; O 1.11 -1.82 0.38; O -1.14 1.84 0.09; O -1.83 -0.57 -1.31; O 1.97 1.63 -0.25; Al 0.52 -1.66 2.17; Al -2.38 1.19 -1.10; Al 0.08 1.63 2.43; Mg 1.28 -2.11 -1.63; Al -0.80 -0.07 -2.92; Mg 2.25 0.88 -2.05; Al -2.99 -1.21 0.18; O -1.38 1.62 -2.57; O -3.30 0.56 0.40; O -1.67 1.21 2.80; Al 2.88 -1.92 0.75; Mg -1.88 -0.79 2.93; Al -1.05 -3.38 0.52; O 0.71 3.10 1.65"}, "cell 2": {"from_its_crystal_eV": -0.02, "charge_correction_in_that_eV": 0.22, "film's_bonds_changed": {"broken": {"Al–O": 2, "Mg–O": 4}, "made": {"Mg–O": 5}}, "neighbours_Å": "O 1.84, O 2.17, O 2.23, O 2.24, O 2.34", "guest's_Bader_charge_e": 1.77, "cell's_moment_μB": 1.0, "guest's_Hirshfeld_moment_μB": 0.94, "highest_filled_level": {"over_the_film's_valence_edge_eV": 1.98, "share_on_the_guest": 0.8}, "lowest_empty_level": {"over_the_film's_valence_edge_eV": 3.45, "share_on_the_guest": 0.78}}}}, "+2": {"mean_from_its_crystal_eV": {"r²SCAN": -0.56, "r²SCAN+rVV10": -0.76, "PBEsol": -0.42}, "mean_from_the_free_atom_eV": {"r²SCAN": -5.2, "r²SCAN+rVV10": -5.63, "PBEsol": -6.24, "HSE06": -5.59, "DD-PBE0": -5.89}, "r²SCAN_lowest_sites": {"cell 1": {"charge_correction_in_that_eV": 0.92, "film's_bonds_changed": {"broken": {"Mg–O": 4}, "made": {"Mg–O": 3}}, "neighbours_Å": "O 2.00, O 2.11, O 2.13, O 2.16, O 2.20", "guest's_Bader_charge_e": 1.6, "cell's_moment_μB": 2.0, "guest's_Hirshfeld_moment_μB": 1.48, "highest_filled_level": {"over_the_film's_valence_edge_eV": 2.57, "share_on_the_guest": 0.65}, "atoms_within_3.6_Å_of_the_guest_xyz": "O -0.53 -1.81 -0.65; O 1.12 1.29 -1.24; O -0.76 1.33 1.49; O -1.74 0.91 -0.90; O 1.83 -1.21 0.19; Al 2.16 1.77 0.20; Al 0.85 -2.71 0.11; Al -2.16 1.95 0.51; Mg -0.81 1.73 -2.44; O 0.95 -0.83 -2.97; O 0.44 -2.66 1.89; O 2.78 0.83 1.61; Mg -1.12 0.15 3.13; O 1.13 3.03 0.88; O -2.43 -1.00 2.16; Mg 2.56 -1.40 -1.79; Al -0.02 -2.47 -2.43; Al -2.95 -0.13 -1.80; Al 1.64 0.99 -2.97; Mg -2.29 -2.71 -0.42"}, "cell 2": {"from_its_crystal_eV": -0.94, "charge_correction_in_that_eV": 0.63, "film's_bonds_changed": {"broken": {"Al–O": 3, "Mg–O": 5}, "made": {"Al–O": 2, "Mg–O": 6}}, "neighbours_Å": "O 2.01, O 2.02, O 2.10, O 2.21, O 2.29", "guest's_Bader_charge_e": 1.53, "cell's_moment_μB": 2.0, "guest's_Hirshfeld_moment_μB": 1.45, "highest_filled_level": {"over_the_film's_valence_edge_eV": 3.07, "share_on_the_guest": 0.76}, "atoms_within_3.6_Å_of_the_guest_xyz": "O -0.88 0.08 -1.80; O 1.48 0.90 1.02; O 1.74 -1.10 -0.40; O -2.00 -0.70 0.60; O -1.02 1.54 1.37; Mg -0.83 -1.90 1.95; Mg 0.54 2.66 0.87; O 0.23 2.64 -1.17; Al -2.62 1.07 0.63; Al -1.16 1.80 -1.98; Al 3.02 0.20 0.49; Mg 1.13 0.16 2.86; Al 1.85 -2.25 1.05; O 0.24 -3.08 0.66; Al 1.96 -1.78 -2.02; O -2.49 2.16 -0.83; O -0.82 -0.34 3.31; Mg -1.21 -1.53 -2.84; O 0.42 -2.62 -2.22; O 1.15 -1.93 2.64"}}}, "+3": {"mean_from_its_crystal_eV": {"r²SCAN": -1.55, "r²SCAN+rVV10": -1.77, "PBEsol": -1.49}, "mean_from_the_free_atom_eV": {"r²SCAN": -6.2, "r²SCAN+rVV10": -6.64, "PBEsol": -7.31, "HSE06": -6.89, "DD-PBE0": -7.37}, "r²SCAN_lowest_sites": {"cell 1": {"from_its_crystal_eV": -1.31, "charge_correction_in_that_eV": 1.59, "film's_bonds_changed": {"broken": {"Mg–O": 5}, "made": {"Mg–O": 5}}, "neighbours_Å": "O 1.94, O 2.02, O 2.02, O 2.10, O 2.40, O 2.41", "guest's_Bader_charge_e": 1.99, "cell's_moment_μB": 1.0, "guest's_Hirshfeld_moment_μB": 0.88, "highest_filled_level": {"over_the_film's_valence_edge_eV": 1.57, "share_on_the_guest": 0.81}, "lowest_empty_level": {"over_the_film's_valence_edge_eV": 2.81, "share_on_the_guest": 0.68}, "atoms_within_3.6_Å_of_the_guest_xyz": "O 0.56 -0.38 -1.82; O -1.12 1.68 0.06; O 0.96 -0.07 1.78; O -0.81 -1.59 1.10; O -1.90 -0.71 -1.27; O 1.91 1.44 -0.21; Al 0.25 1.38 2.49; Al -2.43 1.07 -1.11; Al 0.57 -1.80 2.35; Al -0.84 -0.19 -2.93; Mg 2.20 0.72 -2.03; O 2.43 -1.87 -0.51; Mg 1.15 -2.29 -1.83; O -1.41 1.47 -2.56; O -1.53 0.97 2.77; O -3.31 0.46 0.40; Al -3.15 -1.31 0.07; O 0.75 2.90 1.72; Al 1.57 3.17 0.15; Mg -1.89 -1.02 2.84; Al 3.27 1.10 0.97"}, "cell 2": {"from_its_crystal_eV": -1.79, "charge_correction_in_that_eV": 1.63, "film's_bonds_changed": {"broken": {"Al–O": 3, "Mg–O": 5}, "made": {"Al–O": 2, "Mg–O": 6}}, "neighbours_Å": "O 1.92, O 2.00, O 2.02, O 2.09, O 2.16", "guest's_Bader_charge_e": 1.95, "cell's_moment_μB": 1.0, "guest's_Hirshfeld_moment_μB": 0.83, "highest_filled_level": {"over_the_film's_valence_edge_eV": 1.2, "share_on_the_guest": 0.76}, "lowest_empty_level": {"over_the_film's_valence_edge_eV": 2.94, "share_on_the_guest": 0.64}}}}, "+4": {"mean_from_its_crystal_eV": {"r²SCAN+rVV10": -1.1, "PBEsol": -1.23}, "mean_from_the_free_atom_eV": {"r²SCAN": -5.49, "r²SCAN+rVV10": -5.98, "PBEsol": -7.05, "HSE06": -6.15, "DD-PBE0": -6.53}, "r²SCAN_lowest_sites": {"cell 1": {"from_its_crystal_eV": -0.62, "charge_correction_in_that_eV": 2.92, "film's_bonds_changed": {"broken": {"Mg–O": 5}, "made": {"Mg–O": 7}}, "neighbours_Å": "O 1.83, O 1.87, O 1.98, O 2.00, O 2.30, O 2.40", "guest's_Bader_charge_e": 2.31, "cell's_moment_μB": 0, "lowest_empty_level": {"over_the_film's_valence_edge_eV": 1.32, "share_on_the_guest": 0.78}, "atoms_within_3.6_Å_of_the_guest_xyz": "O -1.01 1.52 0.08; O 0.53 -0.45 -1.73; O 0.94 -0.05 1.74; O -0.76 -1.54 1.03; O 1.83 1.37 -0.20; O -1.91 -0.73 -1.25; Al 0.19 1.36 2.53; Al -2.47 1.04 -1.14; Al 0.56 -1.81 2.35; Al -0.87 -0.25 -2.90; Mg 2.18 0.68 -2.03; O 2.42 -1.90 -0.48; Mg 1.16 -2.40 -1.80; O -1.40 1.43 -2.53; O -1.57 0.94 2.79; O -3.31 0.49 0.38; O 0.66 2.87 1.73; Al -3.19 -1.31 0.09; Al 1.55 3.12 0.18; Al 3.23 1.04 0.99"}, "cell 2": {"charge_correction_in_that_eV": 2.92, "film's_bonds_changed": {"broken": {"Al–O": 3, "Mg–O": 6}, "made": {"Al–O": 2, "Mg–O": 6}}, "neighbours_Å": "O 1.82, O 1.97, O 2.02, O 2.14, O 2.15, O 2.15", "guest's_Bader_charge_e": 2.3, "cell's_moment_μB": 0, "lowest_empty_level": {"over_the_film's_valence_edge_eV": 1.53, "share_on_the_guest": 0.77}, "atoms_within_3.6_Å_of_the_guest_xyz": "O -0.47 0.44 -1.70; O -1.88 -0.43 0.38; O 1.48 1.01 0.94; O 1.94 -0.74 -0.54; O -0.84 1.65 1.09; O 0.22 -2.10 0.42; Al -2.52 1.38 0.46; Al 2.06 -1.86 0.97; Mg -0.67 -1.89 2.31; Mg 0.72 2.90 0.78; Al -0.93 2.18 -2.01; Mg 1.34 0.44 2.85; O -0.62 -0.05 3.14; Al 3.15 0.53 0.37; O 0.58 -2.23 -2.32; O 0.41 3.03 -1.22; O 1.34 -1.72 2.57; Mg -1.01 -1.22 -2.97; Al 2.16 -1.45 -2.15; Al 0.30 -3.25 -0.95; O -2.35 2.46 -0.98"}}}}, "doubts": ["Some of these results are doubtful; see the notes after them."], "notes_on_the_results": {"doubts": ["At charge 0 in cell 2, in r²SCAN, r²SCAN+rVV10, PBEsol and HSE06, an electron lies in the film, away from the guest.", "At charge +1 in cell 1, in r²SCAN, r²SCAN+rVV10, PBEsol, HSE06 and DD-PBE0, an electron lies in the film, away from the guest."]}, "run_times": ["the guest's starting places, by geometry alone, 2 runs: 5 s each on 4 vCPUs (AMD EPYC 9755).", "relaxations with a learned potential, and not DFT, 20 runs (106 atoms): 5 to 22 s each on one shared H100.", "relaxations at each charge, in r²SCAN at the searches' cutoff, in our DFT code, 2 runs (106 atoms): 163 to 171 s each on one H100.", "relaxations at each charge, in r²SCAN at the searches' cutoff, in our DFT code, 11 runs (106 atoms): 149 to 1,168 s each on 4 vCPUs (AMD EPYC 9755).", "relaxations of the film with the guest taken out, in r²SCAN at the searches' cutoff, in our DFT code, 7 runs (105 atoms): 89 to 489 s each on 4 vCPUs (AMD EPYC 9755).", "single points in r²SCAN, with the search for lower states, in our DFT code, 7 runs (105 atoms): 46 to 220 s each on 8 vCPUs (AMD EPYC 9755).", "single points in r²SCAN, then r²SCAN+rVV10, then PBEsol, with the search for lower states, in our DFT code, 12 runs (105 to 106 atoms): 49 to 288 s each on 8 vCPUs (AMD EPYC, AMD EPYC 9755).", "single points in HSE06, then DD-PBE0, with the search for lower states, in our DFT code, 2 runs (105 atoms): 14 to 19 s each on one H200.", "single points in HSE06, then DD-PBE0, with the search for lower states, in our DFT code, 10 runs (106 atoms): 14 to 41 s each on one H100.", "the free atom in r²SCAN, in our DFT code (1 atoms): 245 s on 8 vCPUs (AMD EPYC).", "the free atom in r²SCAN+rVV10, in our DFT code (1 atoms): 95 s on 8 vCPUs (AMD EPYC).", "the free atom in PBEsol, in our DFT code (1 atoms): 60 s on 8 vCPUs (AMD EPYC).", "the free atom in HSE06, in our DFT code (1 atoms): 80 s on 8 vCPUs (AMD EPYC).", "the free atom in DD-PBE0, in our DFT code (1 atoms): 115 s on 8 vCPUs (AMD EPYC).", "the guest's own crystal, relaxed in r²SCAN, in our DFT code (2 atoms): 14 s on 8 vCPUs (AMD EPYC).", "the guest's own crystal, relaxed in r²SCAN+rVV10, in our DFT code (2 atoms): 18 s on 8 vCPUs (AMD EPYC).", "the guest's own crystal, relaxed in PBEsol, in our DFT code (2 atoms): 10 s on 8 vCPUs (AMD EPYC)."]}